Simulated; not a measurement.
{"formula": "Co2(CO3)Cl2", "space_group": "P2_1/m", "property": "magnetic ground state among collinear orders", "method": {"name": "r²SCAN+U+rVV10 (U = 2.3 eV on Co)", "program": "dft", "known_error": "On oxides and halides with a U in our tests, it told rightly whether a magnet has a net moment or is an antiferromagnet in 158 of 184, missed measured ordered moments by 0.3 μB on average, and gave an order to 10 of 11 that really have none. Its competing phases and elements may have used any of our builds. Put on one zero, their energies agreed within 0.13 meV per atom in nine of ten, but about one magnetic run in fifty ended in another state."}, "notes": ["The moments are spins alone, and a site's is that within a sphere whose radius is about 0.4 of its atom's shortest bond.", "A label such as Co1 counts that element's sites, in the structure's order.", "In our tests on oxides, the gap in r²SCAN with a U missed measured ones by 0.5 eV on average, and was about as often too wide as too narrow."], "caution": "Some of these results are doubtful; see the notes after them.", "values": {"magnetic_order": "antiferromagnetic", "kind_of_order_is_decided_in_this_method": true, "net_moment_μB_per_formula_unit": 0.0, "site_moments_μB": {"Co1": [2.58, -2.58], "Co2": [2.57, -2.57], "O1": [0.04, -0.04], "O2": [0.04, -0.04], "Cl1": [0.07, -0.07], "Cl2": [0.07, -0.07]}, "list_of_orders": [{"order": "the ground state's order (spins opposed in none of the Co1–Co1 pairs at 2.98 Å, none of the Co1–Co2 pairs at 3.27 Å, all at 4.02 Å, all of the Co2–Co2 pairs at 4.76 Å and all at 5.08 Å)", "energy_meV_per_magnetic_atom": -6.5}, {"order": "spins opposed in none of the Co1–Co1 pairs at 2.98 Å, none of the Co1–Co2 pairs at 3.27 Å, all at 4.02 Å, all of the Co2–Co2 pairs at 4.76 Å and none at 5.08 Å", "energy_meV_per_magnetic_atom": -5.9}, {"order": "spins opposed in none of the Co1–Co1 pairs at 2.98 Å, all of the Co1–Co2 pairs at 3.27 Å, none at 4.02 Å, all of the Co2–Co2 pairs at 4.76 Å and none at 5.08 Å", "energy_meV_per_magnetic_atom": -4.1}, {"order": "parallel spins", "energy_meV_per_magnetic_atom": 0}]}, "structure": {"cell": {"a": 4.761, "b": 5.947, "c": 8.343, "beta": 101.28}, "sites": [["Co", "2a", 0, 0, 0], ["Co", "2e", 0.2815, 0.25, 0.7213], ["C", "2e", 0.5553, 0.25, 0.1334], ["O", "2e", 0.2796, 0.25, 0.0954], ["O", "4f", 0.3058, 0.5631, 0.8528], ["Cl", "2e", 0.244, 0.25, 0.4575], ["Cl", "2e", 0.8056, 0.25, 0.7801]], "relaxed_in": "r²SCAN+U+rVV10 (U = 2.3 eV on Co)", "starting_structure": "a calculated one from the Open Quantum Materials Database"}, "ground_state": {"method": "r²SCAN+U+rVV10", "program": "dft", "energy_above_hull_meV_per_atom": 163}, "notes_on_the_results": {"notes": ["By their coarse meshes of k-points, the list's energies can be several meV off.", "Started from a learned potential's guess instead, DFT relaxes the crystal into another form, with space group P2_1/m and 14.49 Å³ per atom, which is 6 meV per atom lower. That form is antiferromagnetic, with moments of up to 2.58 μB within atomic spheres.", "Another structure of this formula, one from OQMD in space group P2_1/m too, with much the same sites, lies 6 meV per atom below the crystal.", "Spins are parallel out to 3.26 Å, and opposed in all of the Co1–Co2 pairs at 4.03 Å and in all of the Co1–Co1 pairs at 4.76 Å. The spins form alternating (101) layers, 3.8 Å apart. The pairs that Cl bridges at over 140° are Co–Cl–Co at 4.76 Å (157°), all opposed.", "This is the lowest state found from 15 collinear starts. The list's distances and energies, per Co, are from rougher runs with fewer k-points, on the structure relaxed from parallel spins. With the two compared states relaxed and with the full k-points, this state lies 6.5 meV per Co below parallel spins. The list leaves out further states, from −3.9 up.", "The electrons with a U may settle in several states, and this is the lowest that a search found in this cell."]}}